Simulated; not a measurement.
{"formula": "HgCdTe2", "space_group": "R3m", "property": "shifts of the vibrations at Γ with pressure", "method": {"name": "harmonic modes at Γ, from force constants by displacements in r²SCAN+rVV10, in cells with 1% less and more volume, with the shape and atoms relaxed", "program": "The DFT code, with our own scripts for the modes and their slopes", "known_error": "In our tests on 14 insulators without moments, half of 62 measured slopes, all under 10 cm⁻¹ per GPa, were met within 0.4, and nine in ten within 1.1."}, "notes": ["A Grüneisen parameter is −d ln ν/d ln V, and a slope is that times the frequency over the bulk modulus, both at zero pressure and 0 K.", "Under 50 cm⁻¹ neither a Grüneisen parameter nor a slope counts as a value, since a small error in the forces can change them much.", "In our tests, two codes' Grüneisen parameters differed by up to 0.15 for lines above 170 cm⁻¹, and mostly by up to 0.4 for those from 90 to 150, and none under 90 was compared. For a line near 90 cm⁻¹ that pressure softens fast, they were −5.9 and −4.4.", "Polar modes are taken at their transverse frequencies.", "The values leave out spin–orbit coupling.", "The remaining notes are on the crystal's structure and ground state.", "With spin–orbit coupling a gap in r²SCAN+rVV10 is usually too narrow, so it needn't be nearer the real one than the gap without."], "caution": "The crystal's structure or ground state is in some doubt; see the notes after the results.", "structure": {"cell": {"a": 4.615, "c": 22.558}, "sites": [["Hg", "3a", 0, 0, 0], ["Cd", "3a", 0, 0, 0.4997], ["Te", "3a", 0, 0, 0.1255], ["Te", "3a", 0, 0, 0.6249]], "relaxed_in": "r²SCAN+rVV10", "starting_structure": "a calculated one from the Materials Project"}, "values": {"highest_mode_slope_cm-1_per_GPa": 6.4, "highest_mode_gruneisen_parameter": 1.9, "least_gruneisen_parameter_of_modes_from_50_cm-1": 1.0, "modes": [{"frequency_cm-1": 21, "symmetry": "E", "allowed_in": "Raman and infrared", "gruneisen_parameter": null, "slope_cm-1_per_GPa": null, "kinetic_energy_and_motion": "Te 38%, Hg 32%, Cd 29%"}, {"frequency_cm-1": 89, "symmetry": "A1", "allowed_in": "Raman and infrared", "gruneisen_parameter": 1.0, "slope_cm-1_per_GPa": 2.1, "kinetic_energy_and_motion": "Hg 54%, Te 24%, Cd 22%"}, {"frequency_cm-1": 113, "symmetry": "E", "allowed_in": "Raman and infrared", "gruneisen_parameter": 2.3, "slope_cm-1_per_GPa": 6.0, "kinetic_energy_and_motion": "Te 66%, Hg 32%; stretches Hg–Te"}, {"frequency_cm-1": 125, "symmetry": "A1", "allowed_in": "Raman and infrared", "gruneisen_parameter": 1.7, "slope_cm-1_per_GPa": 5.0, "kinetic_energy_and_motion": "Te 64%, Cd 27%; stretches Hg–Te and Cd–Te"}, {"frequency_cm-1": 144, "symmetry": "A1", "allowed_in": "Raman and infrared", "gruneisen_parameter": 1.9, "slope_cm-1_per_GPa": 6.2, "kinetic_energy_and_motion": "Te 67%, Cd 31%; stretches Cd–Te"}, {"frequency_cm-1": 144, "symmetry": "E", "allowed_in": "Raman and infrared", "gruneisen_parameter": 1.9, "slope_cm-1_per_GPa": 6.4, "kinetic_energy_and_motion": "Te 51%, Cd 49%; stretches Cd–Te"}], "bulk_modulus_GPa": 43, "percent_change_of_axes_for_1_percent_of_volume": {"a": 0.33, "c": 0.34}}, "ground_state": {"method": "r²SCAN+rVV10", "program": "dft", "energy_above_hull_meV_per_atom": 4, "magnetic_order": "none"}, "notes_on_the_results": {"notes": ["A separate calculation of its harmonic spectrum, by frozen waves, found no imaginary mode at its own wavevectors.", "The remaining notes are on the crystal's structure and ground state.", "In r²SCAN+rVV10, a gap as narrow as this crystal's is often half the real one, or less."]}, "run_times": {"this_property": ["r²SCAN+rVV10 relaxation in a fixed cell, 5 runs (4 atoms, 256 k-points): from 14 s (1 step) to 29 s (4 steps) on 4 vCPUs (AMD EPYC), summing to 1.8 min.", "r²SCAN+rVV10 finite-difference Γ-point phonons with their ground state, 4 runs (4 atoms): from 25 s (256 k-points) to 89 s (1,323 k-points) on 16 vCPUs (AMD EPYC), summing to 4.7 min.", "Together these used 83 vCPU-minutes."]}}